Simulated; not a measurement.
{"formula": "Y3TaO7", "space_group": "C222_1", "property": "point defect", "of": {"defect": "Cl on O's site", "site": ["O", "8c", 0.1804, 0.3717, 0.5425]}, "method": {"name": "r²SCAN supercell at one k-point, searched from several starting structures in PBEsol, relaxed in VASP, given its energies by single points in our DFT code, corrected for its size, and set against HSE06's band edges", "program": "VASP 6.6.1 for the supercells' structures, with our DFT code for their energies, our DFT code for the band edges and the permittivity, and pydefect 0.10.1 for the correction", "known_error": "Twenty donors' levels were 0.15 eV from measured ones on average, but the seven deeper than 0.1 eV were 0.4 off and the worst 1.4; formation energies were 0.5 eV off for Schottky and Frenkel pairs, nearly all in halides, and a like calculation of neutral oxygen vacancies was 0.8 eV off. All those tests but the oxygen vacancies' had VASP's energies for the supercells, and not our DFT code's. The cells weren't relaxed again in our DFT code, which would usually change the energies only slightly."}, "notes": ["Charges from +1 to −1 were calculated, in a supercell of 66 atoms whose images lie 9.8 Å apart. There, at one mean-value k-point, away from Γ, VASP relaxed eleven defect structures with PBEsol, and then, with r²SCAN, the best at each charge that the defect held. A relaxation stops, often at its first step in the second functional, once it is predicted to gain under 4 meV more in the first or 8 meV in the second, and that gain is counted. One that runs out of steps may have up to 50 meV left. The size correction (after Kumagai and Oba) uses a static permittivity of 22 to 24 by axis. Of three sites it is on the one that is lowest at a charge of +1, by 0.22 and 2.34 eV in PBEsol. Its other charges were started only there, and on another site its levels may differ. Of the five sites that O has, only three were calculated.", "Only the nearest neighbours are listed, so longer bonds may be left out. In such a compound of Ta, HSE06's gap may be too wide as well as too narrow, and the levels' depths err with it. The edges' error also passes into the formation energies of charged states, and of those with a shallow or localised carrier.", "The remaining notes are on the crystal's structure and ground state.", "In a wide-gap oxide of Ti, V, Nb, Ta, Mo or W, the gap in r²SCAN is typically 0 to 15% below the measured edge of absorption, by our tests."], "caution": "Some of these results are doubtful; see the notes after them.", "values": {"host_band_gap_eV": 5.15, "stable_charges": [1], "further_charges_may_be_stable": true, "transition_levels": [], "formation_energy_with_fermi_level_at_valence_band_top_eV": {"+1": -1.95}, "formation_energy_with_fermi_level_in_mid_gap_eV": 0.62, "growth_for_these_energies": {"favours_the_defect": "most", "chemical_potentials_from_elements_at_0_K_eV": {"Cl": -2.91, "O": -4.65}, "in_equilibrium_with": ["elemental Ta", "solid YTaO₄ from the Materials Project", "solid YOCl from the Materials Project"]}}, "structure": {"cell": {"a": 7.505, "b": 10.491, "c": 7.432}, "sites": [["Y", "4a", -0.0324, 0, 0], ["Y", "8c", 0.2328, 0.2675, 0.2579], ["Ta", "4a", 0.4982, 0, 0], ["O", "4b", 0, 0.1396, 0.25], ["O", "4b", 0, 0.433, 0.25], ["O", "4b", 0, 0.8712, 0.25], ["O", "8c", 0.1804, 0.3717, 0.5425], ["O", "8c", 0.2046, 0.3772, 0.9755]], "relaxed_in": "r²SCAN", "starting_structure": "a measured one from the Crystallography Open Database"}, "ground_state": {"method": "r²SCAN", "program": "our DFT code", "energy_above_hull_meV_per_atom": 0, "magnetic_order": "none"}, "notes_on_the_results": {"notes": ["Aligned by the mean electrostatic potential, HSE06's valence-band top lies 0.73 eV below r²SCAN's, and its conduction-band bottom 0.34 eV above r²SCAN's, whose gap is 4.08 eV with the supercell's settings. These values leave out spin–orbit coupling, which narrows the ground state's gap by 0.07 eV. Unless it is said below, a deep level stays put while those edges move, so its depth changes by that edge's shift.", "The formation energies and levels are from single points in our DFT code with r²SCAN, at the same k-point, on the structures that VASP relaxed: the perfect cell's and the defect's at charges of +1, 0 and −1, and also as the trapped electron distorts it. The elements' energies are our DFT code's too, as the chemical potentials are. The structures, the spins, the orbitals that decide which states count and the relaxation that follows a capture are VASP's. So are r²SCAN's own gap and band edges above.", "At a charge of +1, it has 1 Ta at 2.48 Å, 3 Y at 2.60 to 2.79 Å and 5 O at 2.72 to 2.98 Å, where O had 1 Ta at 1.93 Å, 3 Y at 2.26 to 2.98 Å and 5 O at 2.64 to 2.90 Å, and lies 0.4 Å off the site. At a charge of −1, it has 1 Ta at 2.52 Å, 3 Y at 2.60 to 2.82 Å and 5 O at 2.70 to 2.94 Å, where O had 1 Ta at 1.93 Å, 3 Y at 2.26 to 2.98 Å and 5 O at 2.64 to 2.90 Å, and lies 0.4 Å off the site.", "The following capture's numbers are only for information, and aren't settled, since the energy of one of its two charges isn't. At a charge of 0 the defect can capture a hole from the valence-band top, which frees 3.97 eV. The atoms then move, by 4.2 amu^½ Å in mass-weighted distance, and give 1.41 eV to phonons, so the emission peaks at 2.56 eV. Of that relaxation, 0.38 eV is the correction for the cell's size, mostly for the ions' polarisation beyond it. The motion and its forces are only those within the cell. By the forces that set off that motion, the phonons' mean energy is 52 meV, and so the Huang–Rhys factor is 27. That makes the band 0.64 eV wide at half its height in the cold, and 0.73 eV at 300 K. The two states' parabolas cross 1.2 eV up, which is the classical barrier to capture without light. Any error in HSE06's gap passes into these energies. This capture is at the level (+1/0), 3.97 eV above the valence-band top and 1.18 eV below the conduction-band bottom. That isn't among the levels above, since the state at a charge of 0 misses being stable by 0.04 eV where it comes nearest. In that state the electron traps itself. It is shared by two Ta, which close from 3.61 to 3.35 Å and hold 36% and 23% of its orbital. Farther out, one O at 3.58 Å moves most, by 0.32 Å.", "At a charge of −1, but for the move of the conduction-band bottom to HSE06's, electrons are bound hardly more deeply than in the perfect crystal, if at all, and may lie on the host. So that charge isn't counted. Whether a charge more negative than +1 is stable isn't known, since that turns on an energy that this method can't give.", "These numbers aren't settled, and are only for information. With the Fermi level at the valence-band top, the formation energy came out at 2.02 eV at a charge of 0 and 5.91 eV at −1. Counted from the valence-band top, the runs put the level (+1/−1) at 3.93 eV.", "Cl₂ and O₂ are taken as no richer than at 1000 K and 1 bar, and all else is at 0 K. With the Fermi level less than 1.95 eV above the valence-band top its energy is below zero, so it would form until it had pushed the Fermi level back.", "Another form of this crystal is 1 meV per atom lower, so this one may be unstable to a distortion that this supercell can't hold."]}, "run_times": {"this_property": ["Our DFT code, r²SCAN single point, 6 runs: from 15 s (22 atoms, 36 k-points) to 49 s (66 atoms, 1 k-point, spin-polarised) on 4 vCPUs, summing to 3.5 min.", "Our DFT code, HSE06 single point with band energies (22 atoms, 3×3×3 k-mesh, bands at 4 k-points): 82 s on 16 vCPUs (AMD EPYC).", "Our DFT code, r²SCAN single point with band energies, 2 runs (22 atoms, 64 k-points): 20 s (bands at 4 k-points) and 32 s (bands at 13 k-points) on 4 vCPUs.", "Our DFT code, r²SCAN DFPT Γ-point phonons, permittivity and Born charges with their ground state (22 atoms, 36 k-points, further k-points of its own for the field's response): 81 s on 16 vCPUs (AMD EPYC).", "pydefect, finite-size charge corrections, 15 runs: 2 to 4 s each on 4 vCPUs, summing to 42 s.", "Its runs, timed or not, include those on the perfect crystal, and any on an element, but not those behind its hull of competing phases."]}}